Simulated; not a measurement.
{"formula": "CrSi2", "space_group": "P6_222", "property": "relaxed structure and ground state", "method": {"name": "OFR2", "program": "VASP 6.6.1", "in_general": "The crystal is relaxed with density functional theory in VASP, a plane-wave PAW code, using OFR2, a meta-GGA functional that takes the density's Laplacian in place of the orbitals' kinetic energy, with spin. DFT starts from a learned potential's guess (PET-MAD or PET-OMat) where that lies near the starting structure, and from the starting structure too where the guess goes far. A few collinear magnetic orders are tried wherever a moment survives, and the relaxation keeps the starting symmetry unless such an order lowers it. All this is at 0 K, for perfectly ordered crystals, without zero-point energy, spin–orbit coupling, a Hubbard U or long-range dispersion forces. VASP gives the energies, forces and stresses, and our own optimiser moves the atoms and the cell, with the stress corrected for the finite cutoff. In our tests 14 of 17 magnets with up to four atoms gave a result, for 4 to 38 core-hours each, and most larger ones hadn't after three hours on 16 CPUs. Its stress missed its energy's slope by enough to move the volumes of elemental H, Mn and Fe by 4 to 5%, and its forces on Zr were noisy by up to 0.08 eV/Å. Two elements that it doesn't take here converged in it to energies that seem too low by over 0.1 eV per atom, and a compound could do the same.", "caveats": ["In our tests this functional took one or more elements, which it isn't run on, to energies that seem too low by over 0.1 eV per atom. A compound could do the same."]}, "values": {"volume_Å3_per_atom": 11.58, "density_g_per_cm3": 5.17, "formation_energy_eV_per_atom": -0.287, "band_gap_eV": 0.48, "least_direct_gap_eV": 0.69, "magnetic_order": "none"}, "structure": {"cell": {"a": 4.366, "c": 6.316}, "sites": [["Cr", "3c", 0.5, 0, 0], ["Si", "6i", 0.1663, 0.3326, 0]], "relaxed_in": "OFR2", "starting_structure": "a measured one from the Crystallography Open Database", "before_relaxation": {"space_group": "P6_222", "cell": {"a": 4.422, "c": 6.351}, "sites": [["Cr", "3c", 0.5, 0, 0], ["Si", "6i", 0.1667, 0.3334, 0]]}}, "measured": ["Measured at an unlisted temperature: a = 4.422 Å and c = 6.351 Å (Arkiv foer Kemi, Mineralogi och Geologi, A 11, 1, 1934; COD 1010033). Cells that old were often given in kX units, and so may be 0.2% too short. The relaxed volume is 3.0% smaller. In the measured cell, the relaxed fractional coordinates put every atom within 0.01 Å of its measured place."], "notes_on_the_results": {"notes": ["Relaxed CrSi₂: space group P6_222, 9 atoms in the primitive cell, 11.58 Å³ per atom, 5.17 g/cm³", "Neighbours: Cr has 10 Si (4 at 2.45 and 6 at 2.52 Å) and 4 Cr at 3.03 Å. Si has 5 Si (2 at 2.45 and 3 at 2.52 Å) and 5 Cr (2 at 2.45 and 3 at 2.52 Å).", "Formation energy: −0.287 eV per atom, from antiferromagnetic bcc Cr (space group Im-3m) and Si (space group Fd-3m).", "Magnetism: no moments survive from a start with parallel spins.", "Band gap (OFR2): 0.48 eV, indirect, from L to M. The least direct gap is 0.69 eV, at L."]}, "run_times": {"this_calculation": ["VASP, OFR2 single point, 3 runs (9 atoms): from 60 s (245 k-points) to 94 s (75 k-points, spin-polarised, light settings) on 4 vCPUs, summing to 3.9 min.", "The learned potential PET-OMat, finite-difference Hessian to precondition DFT's relaxation (9 atoms): 10 s on 4 vCPUs (AMD EPYC).", "VASP, OFR2 relaxation (9 atoms, 108 k-points, 4 steps): 3.0 min on 4 vCPUs (Intel Xeon).", "VASP, OFR2 single point with band energies (9 atoms, 245 k-points, bands at 140 k-points): 5.0 min on 4 vCPUs (AMD EPYC).", "Together these used 48 vCPU-minutes."]}}